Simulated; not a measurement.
{"formula": "LaYZn2As2O2", "space_group": "P4mm", "property": "large polarons", "method": {"name": "r²SCAN, by Fröhlich's model and Feynman's solution of it, from the band masses, the Born charges and the vibrations at Γ", "program": "dft", "known_error": "In our tests on six simple semiconductors and halides, the electrons' coupling lay within 20% of the value that follows from measurements in five (listed by Devreese, arXiv:cond-mat/0004497) and was half of it in CuCl (whose measured phonon we took from memory), and holes, edges of d or f bands and compounds of Pb, Bi or Po weren't tested."}, "notes": ["Spin–orbit coupling is left out. Where an edge is made of the levels of As, other than s levels, it can change that carrier's mass severalfold, and the other values change with the mass.", "Masses are in electron masses, at the polar phonons' energy from each band edge, and α is the Fröhlich coupling. The model leaves out short-range forces, which can trap a carrier whatever its α.", "The remaining notes are on the crystal's structure and ground state.", "The gap in r²SCAN is typically 20 to 30% too narrow, by our tests."], "caution": "Some of these results are doubtful; see the notes after them.", "structure": {"cell": {"a": 4.014, "c": 9.005}, "sites": [["La", "1a", 0, 0, 0], ["Y", "1b", 0.5, 0.5, 0.2555], ["Zn", "2c", 0.5, 0, 0.6294], ["As", "1a", 0, 0, 0.456], ["As", "1b", 0.5, 0.5, 0.8042], ["O", "2c", 0.5, 0, 0.1415]], "relaxed_in": "r²SCAN", "starting_structure": "a calculated one from the Open Quantum Materials Database"}, "values": {"electron_frohlich_coupling": 0.827, "electron_polaron_binding_meV": 29, "electron_polaron_mass_m_e": 0.3, "hole_frohlich_coupling": 1.2, "hole_polaron_binding_meV": 43, "hole_polaron_mass_m_e": 0.54, "mean_longitudinal_polar_phonon_meV": 35}, "ground_state": {"method": "r²SCAN", "program": "dft", "energy_above_hull_meV_per_atom": 10, "magnetic_order": "none"}, "notes_on_the_results": {"notes": ["ε∞ is 8.92 and ε₀ is 24.7, and 1/ε∞ − 1/ε₀, as a mean over directions, is 0.0721. The longitudinal polar modes that screen most lie between 13 and 64 meV. One mean stands for them only roughly.", "Electrons, at Γ: the conductivity mass is 0.25, and α uses ⟨√m⟩² = 0.29. Summed over the polar modes, α is 0.83, and with a mean phonon of 35 meV the length √(ħ/2mω) is 19.2 Å. The polaron is bound by 29.4 meV, and its mass is 0.30. With the band's anisotropy, the coupling is taken to add to the polaron's mass as α = 0.96 would in a round band. By direction and band, the masses run from about 0.18 to 1.1 or more, so one mass stands for them only roughly.", "Holes, at Γ: the conductivity mass is 0.41, and α uses ⟨√m⟩² = 0.63, over 2 bands. Summed over the polar modes, α is 1.20, and with a mean phonon of 35 meV the length √(ħ/2mω) is 13.1 Å. The polaron is bound by 42.8 meV, and its mass is 0.54. With the band's anisotropy, the coupling is taken to add to the polaron's mass as α = 1.44 would in a round band. By direction and band, the masses run from about 0.14 to 4.7 or more, so one mass stands for them only roughly.", "With so narrow a calculated gap, ε∞ and a light band's mass can be far off, and the polarons' values with them."]}, "run_times": {"this_property": ["r²SCAN DFPT Γ-point phonons, permittivity and Born charges with their ground state (8 atoms, 144 k-points, 486-point k-mesh for the density and further k-points of its own for the field's response): 90 s on 16 vCPUs (Intel Xeon).", "r²SCAN single point with band energies (8 atoms, 64 k-points, bands at 49 k-points): 18 s on 4 vCPUs (Intel Xeon).", "Together these used 25 vCPU-minutes."]}}